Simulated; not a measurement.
{"conductor": "Ir (fcc)", "boundary": "Σ5 (001) twist boundary", "disorientation_deg": 36.9, "guest": "Cl", "series": ["The resistance that guests add to the Σ5 (001) twist boundary of Ir (fcc)", "The resistance that Cl adds to conductors' grain boundaries"], "method": "Landauer transmission at zero bias between two semi-infinite perfect crystals, from plane-wave PAW DFT in our DFT code, in r²SCAN, PBEsol, LAK (the meta-GGA of Lebeda, Aschebrock and Kümmel) and PBEsol+SOC (with spin–orbit coupling), all on one structure. The junction's potential comes from a slab of 140 atoms, with about 15 Å or more of each crystal, k-points that span 38 Å or more, a Gaussian smearing of 0.1 eV and no search for lower electronic states. Each crystal's potential comes from a bulk run of its own. The plane waves fade out smoothly around 570 eV in r²SCAN, 390 eV in PBEsol, 570 eV in LAK and 390 eV in PBEsol+SOC. The conductance per area, G, is averaged over the electrons' energies at 300 K, with the atoms at rest, and is summed over 712 inequivalent k-points in r²SCAN, which the program refined. With G₁ and G₂ the perfect crystals' ballistic conductances, the specific resistance is 1/G − (1/G₁ + 1/G₂)/2, a formula that takes the arriving electrons' directions to be randomised. 1 fΩ m² is 10⁻¹⁵ Ω m². Those sizes and methods are of the cell with 2.71 guests per nm². The clean boundary has the same cutoffs, in its own repeat.", "structure_found_by": "The clean boundary is flat, ordered and at 0 K. 1,067 trials on interatomic potentials, ranked by the learned potential PET-MAD, proposed its forms. r²SCAN relaxed the best in a periodic bicrystal, whose boundaries are about 14 Å apart, and this is the lowest that ended soundly, or the simplest that ties with it. It was then set between two perfect crystals at r²SCAN's lattice, which were held at the offset of that bicrystal's grains, and r²SCAN relaxed the 23 Å between them again, in a slab with about 7 Å or more of each. At 1.35 guests per nm², a learned potential proposed the guest's sites, r²SCAN relaxed 10 of them, and the lowest sound one was taken. Each denser cell starts from that site in a smaller repeat, with no new search, so it needn't be the lowest form at its coverage, and whether it would form wasn't calculated. Every cell was relaxed as a bicrystal with guests at one of its two boundaries, whose grains could part and slide, and then between perfect crystals as the clean one was. The guests are an ordered array, and not a random one. The dilute guest had no moment over 0.1 μB, so no cell has spin.", "tests": "On 15 ordered grain boundaries in 11 conductors, 25 Å of each crystal in the slab changed the resistance by at most 0.5%. Relaxing a region about 10 Å thicker around each of those boundaries changed its resistance by at most 2%. As a second code, SIESTA with TBtrans repeated 200 of our smaller ordered boundaries in PBEsol, on the same structures and by the same formula. Of those, 95 had a guest, and 183 were drawn at random. It gave no result on 2 more. Our DFT code's whole resistance differed from SIESTA's by a median 1.3%, and by at most 20%. In seven null tests, in which the guest was the host's own atom in a shaken supercell, the resistance came within 1.5% of the clean boundary's, and our margin for a real change is twice that. Without the refined run, what the guests add in the main method moved by a median 0.2% of the clean boundary's resistance, and by at most 3%, in 51 cells of 19 cases. A null test at copper's coherent twin was then 3.6% off, so without that run the margin is 7% at a boundary that reflects under a tenth.", "lab_check": "We found no usable measurement of what a known amount of an impurity adds to a boundary's resistance. On elemental metals' clean boundaries this method missed its lab check, as in earlier studies, since real polycrystals resisted up to several times as much.", "the_dilute_site": {"about": "In r²SCAN, PBEsol and RPBE, on r²SCAN's structures, scaled to each method's lattice, at a fixed length and at 0 K. A negative energy favours the boundary over the guest's lowest site in the bulk. In 20 tests, twice the area moved such an energy by about 0.04 eV on average (3 to 6% of the mean size), and by 0.2 eV at most. The lab check above isn't of these energies.", "sort": "in place of Ir", "distance_from_the_boundary's_plane_A": 0.59, "segregation_energy_eV": {"r²SCAN": -2.05, "PBEsol": -1.9, "RPBE": -1.84}}, "by_coverage": [{"guests_per_nm2": 1.35, "guests'_spacing_along_their_rows_and_between_those_A": [8.6, 8.6], "doubts": ["Some of these results are doubtful; see the notes after them."], "results": {"r²SCAN": {"specific_resistance_fOhm_m2": 0.667, "conductance_per_fOhm_m2": 0.862, "perfect_crystal's_ballistic_conductance_per_fOhm_m2": 2.03, "percent_of_channels_reflected": 57.5, "percent_that_must_reflect_for_want_of_a_channel_at_the_same_wavevector_of_this_cell": 3.0, "program's_estimate_of_the_k_sum's_error_in_the_conductance_percent": 0.7}, "PBEsol": {"specific_resistance_fOhm_m2": 0.658, "conductance_per_fOhm_m2": 0.8711, "perfect_crystal's_ballistic_conductance_per_fOhm_m2": 2.04, "percent_of_channels_reflected": 57.3, "percent_that_must_reflect_for_want_of_a_channel_at_the_same_wavevector_of_this_cell": 3.0, "program's_estimate_of_the_k_sum's_error_in_the_conductance_percent": 0.6}, "LAK": {"specific_resistance_fOhm_m2": 0.693, "conductance_per_fOhm_m2": 0.8367, "perfect_crystal's_ballistic_conductance_per_fOhm_m2": 1.99, "percent_of_channels_reflected": 58.0, "percent_that_must_reflect_for_want_of_a_channel_at_the_same_wavevector_of_this_cell": 3.0, "program's_estimate_of_the_k_sum's_error_in_the_conductance_percent": 0.7}, "PBEsol+SOC": {"specific_resistance_fOhm_m2": 0.673, "conductance_per_fOhm_m2": 0.8379, "perfect_crystal's_ballistic_conductance_per_fOhm_m2": 1.92, "percent_of_channels_reflected": 56.4, "percent_that_must_reflect_for_want_of_a_channel_at_the_same_wavevector_of_this_cell": 4.0, "program's_estimate_of_the_k_sum's_error_in_the_conductance_percent": 0.5}}, "clean_boundary's_specific_resistance_fOhm_m2": {"r²SCAN": 0.604, "PBEsol": 0.601, "LAK": 0.623, "PBEsol+SOC": 0.612}, "added_resistance_fOhm_m2": {"r²SCAN": 0.063, "PBEsol": 0.057, "LAK": 0.07, "PBEsol+SOC": 0.062}, "added_as_percent_of_the_clean": {"r²SCAN": 10, "PBEsol": 10, "LAK": 11, "PBEsol+SOC": 10}, "agreement": "All 4 methods with a value have it raise the resistance, by 10% to 11%.", "in_r²SCAN": {"guest's_neighbours_within_1.25_times_its_shortest_bonds_A": {"Ir": [2.23, 2.31, 2.43, 2.67]}, "widening_over_the_clean_boundary_A": 0.03, "grains'_slide_from_the_start_A": 0.02, "largest_change_in_a_distance_under_3.5_A_from_the_start_A": 0.02, "guest's_Bader_charge_e": -0.35}, "notes_on_the_results": {"doubts": ["In r²SCAN and PBEsol and LAK and PBEsol+SOC this cell or the clean one lacks the second, refined self-consistent run, so their difference is less sure."]}}, {"guests_per_nm2": 2.71, "guests'_spacing_along_their_rows_and_between_those_A": [6.1, 6.1], "doubts": ["Some of these results are doubtful; see the notes after them."], "results": {"r²SCAN": {"specific_resistance_fOhm_m2": 0.758, "conductance_per_fOhm_m2": 0.7989, "perfect_crystal's_ballistic_conductance_per_fOhm_m2": 2.03, "percent_of_channels_reflected": 60.6, "percent_that_must_reflect_for_want_of_a_channel_at_the_same_wavevector_of_this_cell": 6.0, "program's_estimate_of_the_k_sum's_error_in_the_conductance_percent": 0.6}, "PBEsol": {"specific_resistance_fOhm_m2": 0.741, "conductance_per_fOhm_m2": 0.8124, "perfect_crystal's_ballistic_conductance_per_fOhm_m2": 2.04, "percent_of_channels_reflected": 60.2, "percent_that_must_reflect_for_want_of_a_channel_at_the_same_wavevector_of_this_cell": 6.0, "program's_estimate_of_the_k_sum's_error_in_the_conductance_percent": 0.6}, "LAK": {"specific_resistance_fOhm_m2": 0.796, "conductance_per_fOhm_m2": 0.7707, "perfect_crystal's_ballistic_conductance_per_fOhm_m2": 1.99, "percent_of_channels_reflected": 61.3, "percent_that_must_reflect_for_want_of_a_channel_at_the_same_wavevector_of_this_cell": 7.0, "program's_estimate_of_the_k_sum's_error_in_the_conductance_percent": 0.5}, "PBEsol+SOC": {"specific_resistance_fOhm_m2": 0.758, "conductance_per_fOhm_m2": 0.7824, "perfect_crystal's_ballistic_conductance_per_fOhm_m2": 1.92, "percent_of_channels_reflected": 59.3, "percent_that_must_reflect_for_want_of_a_channel_at_the_same_wavevector_of_this_cell": 6.0, "program's_estimate_of_the_k_sum's_error_in_the_conductance_percent": 0.6}}, "clean_boundary's_specific_resistance_fOhm_m2": {"r²SCAN": 0.604, "PBEsol": 0.601, "LAK": 0.623, "PBEsol+SOC": 0.612}, "added_resistance_fOhm_m2": {"r²SCAN": 0.154, "PBEsol": 0.14, "LAK": 0.172, "PBEsol+SOC": 0.146}, "added_as_percent_of_the_clean": {"r²SCAN": 26, "PBEsol": 23, "LAK": 28, "PBEsol+SOC": 24}, "agreement": "All 4 methods with a value have it raise the resistance, by 23% to 28%.", "in_r²SCAN": {"guest's_neighbours_within_1.25_times_its_shortest_bonds_A": {"Ir": [2.24, 2.31, 2.46, 2.69]}, "widening_over_the_clean_boundary_A": 0.06, "grains'_slide_from_the_start_A": 0.08, "largest_change_in_a_distance_under_3.5_A_from_the_start_A": 0.07, "guest's_Bader_charge_e": -0.36}, "notes_on_the_results": {"doubts": ["In r²SCAN and PBEsol and LAK and PBEsol+SOC this cell or the clean one lacks the second, refined self-consistent run, so their difference is less sure."]}}], "the_boundary": {"about": "In r²SCAN, for the clean boundary in the periodic bicrystal. A bond joins atoms within 3.28 Å. An atom is disturbed if its neighbours lie, as a root mean square, over a tenth of the shortest bond from their places in either grain.", "lattice_constants_A": [3.845, 3.845, 3.845], "energy_J_m2": 1.34, "excess_volume_A3_per_A2": 0.26, "repeat's_area_A2": 37.0, "the_boundary's_plane_is": "no mirror or glide plane", "disturbed_atoms_per_nm2": 27.1, "net_bonds_missing_per_nm2": 21.6, "shortest_distances_A": {"bicrystal": {"Ir–Ir": 2.5}, "bulk": {"Ir–Ir": 2.72}}}, "structure_at_2.71_guests_per_nm2": {"guest's_place_among_the_atoms_between_counted_from_0": 30, "repeat_in_the_plane_A": [[6.0794, 0.0, 0.0], [0.0, 6.0794, 0.0]], "lower_crystal": {"fills_the_heights_below_A": 2.057, "vectors_A": [[-1.2159, 2.4318, 0.0], [-2.4318, -1.2159, 0.0], [1.8238, -0.6079, 1.9225]], "atoms_A": [["Ir", 5.47, 4.256, 6.863]]}, "atoms_between_A": [["Ir", 1.823, 5.473, 3.018], ["Ir", 5.471, 4.255, 3.017], ["Ir", 3.04, 3.04, 3.018], ["Ir", 0.607, 1.823, 3.018], ["Ir", 4.255, 0.606, 3.018], ["Ir", 3.646, 4.863, 4.935], ["Ir", 1.216, 3.647, 4.933], ["Ir", 4.866, 2.43, 4.936], ["Ir", 2.43, 1.216, 4.935], ["Ir", 0.001, -0.001, 4.94], ["Ir", 4.256, 0.609, 6.854], ["Ir", 0.611, 1.826, 6.86], ["Ir", 1.824, 5.462, 6.863], ["Ir", 5.466, 4.256, 6.865], ["Ir", 3.044, 3.039, 6.865], ["Ir", 0.006, 0.003, 8.782], ["Ir", 2.428, 1.203, 8.782], ["Ir", 4.873, 2.426, 8.784], ["Ir", 3.649, 4.878, 8.786], ["Ir", 1.21, 3.642, 8.793], ["Ir", 3.04, 3.027, 10.688], ["Ir", 4.261, 0.606, 10.709], ["Ir", 5.481, 4.258, 10.716], ["Ir", 1.815, 5.473, 10.722], ["Ir", 0.602, 1.821, 10.728], ["Ir", 3.608, 4.837, 12.562], ["Ir", 1.241, 3.641, 12.581], ["Ir", 4.872, 2.46, 12.586], ["Ir", 2.559, 1.286, 12.612], ["Ir", 5.937, 5.99, 12.699], ["Cl", 1.327, 0.593, 14.344], ["Ir", 3.012, 3.122, 14.687], ["Ir", 4.241, 5.477, 14.936], ["Ir", 0.528, 4.178, 14.956], ["Ir", 5.369, 1.804, 15.009], ["Ir", 4.762, 3.635, 16.784], ["Ir", 3.549, 1.197, 16.786], ["Ir", 2.365, 4.825, 16.798], ["Ir", 1.156, 2.428, 16.825], ["Ir", 5.995, 6.042, 16.863], ["Ir", 1.755, 0.584, 18.709], ["Ir", 5.4, 1.814, 18.721], ["Ir", 2.959, 3.001, 18.726], ["Ir", 4.153, 5.443, 18.724], ["Ir", 0.527, 4.243, 18.735], ["Ir", 1.127, 2.4, 20.641], ["Ir", 3.572, 1.207, 20.641], ["Ir", 4.785, 3.633, 20.656], ["Ir", 2.36, 4.843, 20.646], ["Ir", 6.003, 6.047, 20.648], ["Ir", 0.531, 4.23, 22.576], ["Ir", 5.392, 1.801, 22.573], ["Ir", 4.178, 5.453, 22.574], ["Ir", 2.96, 3.019, 22.571], ["Ir", 1.746, 0.584, 22.574], ["Ir", 2.354, 4.84, 24.488], ["Ir", 1.139, 2.409, 24.489], ["Ir", 6.002, 6.057, 24.491], ["Ir", 4.785, 3.624, 24.502], ["Ir", 3.568, 1.192, 24.488]], "upper_crystal": {"fills_the_heights_above_A": 25.451, "vectors_A": [[-2.4318, 1.2159, 0.0], [-1.2159, -2.4318, 0.0], [1.8238, 0.6079, 1.9225]], "atoms_A": [["Ir", 4.786, 3.624, 20.645]]}}, "run_times": ["r²SCAN relaxation between two leads, in our DFT code (100 atoms): 26 s on one H200.", "r²SCAN relaxation of a bicrystal and its third vector, in our DFT code, 2 runs (140 atoms): 180 to 241 s each on 32 vCPUs (AMD EPYC, Intel Xeon).", "r²SCAN relaxation between two leads, in our DFT code, 2 runs (100 to 200 atoms): 499 to 932 s each on 32 vCPUs (Intel Xeon).", "r²SCAN transmission in our DFT code, 3 runs (140 to 280 atoms): 175 to 539 s each on one H100.", "PBEsol transmission in our DFT code, 3 runs (140 to 280 atoms): 139 to 353 s each on one H100.", "LAK transmission in our DFT code, 3 runs (140 to 280 atoms): 201 to 615 s each on one H100.", "transmission in our DFT code, with no result as it ran out of memory: 176 s on one H100.", "PBEsol+SOC transmission in our DFT code, in which at least one calculation stopped for want of memory: 15 s on 32 vCPUs (Intel Xeon).", "PBEsol+SOC transmission in our DFT code, 3 runs (140 to 280 atoms): 629 to 4,299 s each on one H100.", "r²SCAN relaxation of a bicrystal and its third vector, in our DFT code, 2 runs (70 atoms): 140 to 261 s each on 16 vCPUs (Intel Xeon, Intel Xeon 6975P-C)."]}